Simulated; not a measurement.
{"formula": "HgCd2S3", "space_group": "Cmc2_1", "property": "Pockels effect", "method": {"name": "r²SCAN perturbation theory for χ⁽²⁾, the Raman tensors and the Born charges, and r²SCAN+rVV10 finite displacements for the vibrations at Γ, in a clamped cell at 0 K and at low optical frequency", "program": "The DFT code, with our own scripts for combining those by Veithen, Gonze and Ghosez's formula", "known_error": "In our tests on three crystals whose gaps in r²SCAN are under 1.5 eV, CdSe's r was 0.9 times the measured one, GaAs's 1.4 times, and CuCl's had the wrong sign."}, "notes": ["r is in Voigt's notation, with x, y and z along a, b and c. Symmetry gives the entries that aren't listed, and all change sign in the inverted crystal.", "Each largest value is over all polarisations of the light and directions of the field. The field's sense, which isn't given, is the one that makes r positive, and its parts' signs follow that.", "A field E changes the refractive index n by −n³rE/2.", "The tests that give the known error had no compound of Hg.", "The values leave out spin–orbit coupling.", "The remaining notes are on the crystal's structure and ground state.", "Without spin–orbit coupling, a narrow gap in r²SCAN+rVV10 of a compound of Sb, Te, Hg or Tl can be too wide as well as too narrow."], "structure": {"cell": {"a": 12.447, "b": 7.189, "c": 6.767}, "sites": [["Hg", "4a", 0, 0.1678, 0], ["Cd", "8b", 0.1669, 0.3331, 0.4997], ["S", "4a", 0, 0.1683, 0.6216], ["S", "8b", 0.1679, 0.3351, 0.125]], "relaxed_in": "r²SCAN+rVV10", "starting_structure": "a calculated one from the Alexandria database"}, "values": {"largest_r_pm_per_V": 6.94, "largest_n3r_pm_per_V": 112, "largest_n3r_over_the_permittivity_along_the_field_pm_per_V": 9.2, "of_the_largest_r": {"light_polarised": "along c", "field": "along c", "electrons_part_pm_per_V": 2.62, "ions_part_pm_per_V": 4.32, "clamped_permittivity_along_the_field": 12.2, "vibrations_that_give_most": [{"frequency_cm-1": 209, "part_pm_per_V": 2.38, "kinetic_energy": "82% on S and 14% on Cd"}, {"frequency_cm-1": 43, "part_pm_per_V": 1.43, "kinetic_energy": "46% on Cd and 44% on Hg"}]}, "r_pm_per_V": {"r33": 6.94, "r23": -3.65, "r42": -2.87, "r51": -2.77, "r13": -2.69}, "electrons_parts_pm_per_V": {"r33": 2.62, "r23": -1.48, "r42": -1.45, "r51": -1.38, "r13": -1.41}, "ions_parts_pm_per_V": {"r33": 4.32, "r23": -2.17, "r42": -1.41, "r51": -1.39, "r13": -1.28}, "refractive_indices_for_light_polarised": {"along a": 2.506, "along b": 2.511, "along c": 2.528}}, "ground_state": {"method": "r²SCAN+rVV10", "program": "dft", "energy_above_hull_meV_per_atom": 17, "magnetic_order": "none"}, "notes_on_the_results": {"notes": ["The electrons' response keeps r²SCAN's own gap, which is about 1.0 eV on its k-mesh, though a mesh can miss the band edges. The cell is clamped, as above its acoustic resonances, so the part that a piezoelectric strain adds is left out.", "The product n³r is largest for about the same light and field as r.", "The ratio of n³r to the clamped permittivity along the field is largest for about the same light and field as r."]}, "run_times": {"this_property": ["r²SCAN DFPT Raman tensors and χ⁽²⁾ with their ground state (12 atoms, 4×4×4 k-mesh, 8×8×8 k-mesh for the density and further k-points of its own for the field's response): 19 min on 16 vCPUs (AMD EPYC).", "r²SCAN+rVV10 finite-difference Γ-point phonons with their ground state (12 atoms, 96 k-points): 2.8 min on 16 vCPUs (AMD EPYC).", "r²SCAN DFPT permittivity and Born charges with their ground state (12 atoms, 96 k-points, 336-point k-mesh for the density and further k-points of its own for the field's response): 2.5 min on 16 vCPUs (AMD EPYC).", "Together these used 6.6 vCPU-hours."]}}